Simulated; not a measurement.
{"formula": "LiCaPuO5", "space_group": "C2/c", "property": "orbital make-up of the electronic states", "method": {"name": "r²SCAN+U (U = 1 eV on Pu), with Löwdin's projections of the states", "program": "dft", "known_error": "We haven't tested it with a U on an f shell, and without a U another choice of orbitals often changes a share by 10 to 60% of itself, and typically moves a centre by 0.1 eV, or by 0.3 for an early metal's d and 0.7 for a metal's p."}, "notes": ["The DFT code projects the states on free atoms' orbitals, made orthogonal by Löwdin's method, and our own script averages over energy, so counts and shares are approximate.", "A shell's centre is the mean energy of the middle 80% of its filled states, over all its element's atoms, and its marks are the means around their 10% and 90% points. Its count includes its share of the bonds, so a formally empty shell has one too.", "What a shell has below the lowest energy that is counted, as in the 2s bands of N, O and F, is left out, so its count can be short.", "Energies are from the valence-band top, and states are counted down to −12 eV. A shell may have gaps between its marks, so its centre is a mean and needn't be a level. Weight in a distant band can pull a mark far out, and the centre too.", "The U lowers the filled states of the shell that it acts on and raises the empty ones, so these figures depend on its size.", "In reality the 5f states of Pu are much changed by spin–orbit coupling and by correlation, which are left out, so their figures are only a rough guide.", "The shares of the highest filled and the lowest empty state are means over any states that are degenerate with them. Those within 0.3 eV can differ, since a flatter band nearby can outweigh that state.", "The rest of the states lies in shells that aren't named, such as most elements' outer s, or in no orbital, as between the atoms. Most metals' empty p shells aren't projected on, so their neighbours' counts and shares take in part of that weight.", "The empty d shell of Ca is projected on for the shares, and not for the counts.", "The d shells of Ca and Pu are wide enough to take in part of the neighbours' states, so their weight in the filled states can be too high.", "The remaining notes are on the crystal's structure and ground state.", "With spin–orbit coupling a gap in r²SCAN+U is usually too narrow, so it needn't be nearer the real one than the gap without.", "r²SCAN+U can choose the wrong magnetic order, or give one to a crystal that really has none."], "caution": "The crystal's structure or ground state is in some doubt; see the notes after the results.", "values": {"filled_shells": {"Pu 6d": {"electrons_per_atom": 1.7, "centre_eV": -3.5, "lower_mark_eV": -4.1, "upper_mark_eV": -2.4}, "Pu 5f": {"electrons_per_atom": 4.7, "centre_eV": -1.99, "lower_mark_eV": -3.2, "upper_mark_eV": -0.8}, "O 2p": {"electrons_per_atom": 4.6, "centre_eV": -2.25, "lower_mark_eV": -3.8, "upper_mark_eV": -0.6}}, "shares_within_0.3_eV_of_the_valence_band_top_percent": {"O 2p": 76, "Pu 5f": 14, "Ca 3d": 1, "the rest": 8}, "shares_within_0.3_eV_of_the_conduction_band_bottom_percent": {"Pu 5f": 80, "O 2p": 16, "Ca 3d": 1, "the rest": 3}, "shares_of_the_highest_filled_state_percent": {"O 2p": 71, "Pu 5f": 20, "the rest": 9}, "shares_of_the_lowest_empty_state_percent": {"Pu 5f": 84, "O 2p": 12, "Ca 3d": 1, "the rest": 3}}, "structure": {"cell": {"a": 6.744, "b": 9.195, "c": 7.826, "beta": 114.41}, "sites": [["Li", "4e", 0, 0.0567, 0.25], ["Ca", "4e", 0, 0.4196, 0.25], ["Pu", "4c", 0.25, 0.25, 0], ["O", "4e", 0, 0.6668, 0.25], ["O", "8f", 0.0351, 0.2032, 0.0879], ["O", "8f", 0.2475, 0.4454, 0.0987]], "relaxed_in": "r²SCAN+U (U = 1 eV on Pu)", "starting_structure": "a calculated one from the Alexandria database"}, "ground_state": {"method": "r²SCAN+U", "program": "dft", "energy_above_hull_meV_per_atom": 52, "magnetic_order": "antiferromagnetic"}, "notes_on_the_results": {"notes": ["The remaining notes are on the crystal's structure and ground state.", "The ground state's moments on plutonium are the spins alone, without the orbital moments that spin–orbit coupling brings. The real moments on plutonium, and their order, may be quite different, or they may vanish.", "The electrons with a U may settle in several states, and this is the lowest that a search found in this cell."]}, "run_times": {"this_property": ["r²SCAN+U single point with density of states, 2 runs (16 atoms, 100 k-points, 968-point k-mesh for the density of states, spin-polarised): 60 s to 3.6 min each on 16 vCPUs.", "Of these, the runs added for the analysis of the shells (methods run: r²SCAN+U) used 16 vCPU-minutes.", "Of these, the runs added for the analysis of the band edges (methods run: r²SCAN+U) used 58 vCPU-minutes.", "A calculation may also rest on runs that weren't added for it."]}}